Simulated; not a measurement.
{"material": "anatase TiO₂ with 6 Zr for Ti in 8 formula units, with its cations in a quasi-random order, stress-free", "wanted": "its permittivity, soft modes and gap, as a capacitor's dielectric", "series": ["anatase TiO₂ with n times 1 Zr for Ti, with its cations in a quasi-random order, stress-free: the share changes", "anatase TiO₂ with 6 M for Ti in 8 formula units, with its cations in a quasi-random order, stress-free: M changes"], "method": "Plane-wave PAW DFT in VASP 6.6.1 (a patched build, r10), at 0 K and without spin, in a neutral periodic cell, Ti₂Zr₆O₁₆. It has a cutoff of 600 eV, mostly the GW potentials, a correction for Pulay stress, and 8 k-points, moved a quarter of a step off Γ. Its cations' order is the one in that cell whose pair correlations are nearest to a random alloy's. The learned potential PET-MAD searched for distortions from 34 shaken starts, and PBEsol relaxed its lowest minimum. Each functional relaxed the atoms and the lattice itself, and went on downhill wherever a vibration at Γ was unstable, alone or with a strain, whose stiffness was taken from the learned potential. So only distortions with this cell's period were tried. Force constants are by central differences: along all 69 directions in PBEsol, and along the soft and polar ones (15 in r²SCAN+rVV10 and 15 in the LDA) in the others, with PBEsol's between the rest. Optical permittivities and Born charges are by perturbation theory, which VASP doesn't have for meta-GGAs. So each permittivity that is labelled r²SCAN+rVV10 has that functional's structure and forces, but PBEsol's optical part and Born charges on that structure. For fields of 1 MV/cm, the atoms are relaxed at fixed strain under the field's forces on their zero-field Born charges, with the symmetry that the field leaves. Gaps are on a finer mesh through Γ. A hybrid's is for the r²SCAN+rVV10 structure, as PBEsol's gap there plus the hybrid's change from it on a coarse mesh. The dielectric-dependent hybrid is PBE0 with its share of exact exchange set to 1 over PBEsol's mean optical permittivity there.", "definitions": "Permittivities are relative and at fixed strain, for one domain with classical ions at 0 K, and have no part from moving walls, hopping defects or carriers. a, b and c are the conventional axes of the ideal anatase structure, as this cell deforms them. Where it shears them, values along a, b and c are along the three perpendicular directions that lie nearest to them. A mean is a third of the trace. A numerical range is for every force constant being 0.1 eV/Å² stiffer or softer, and a permittivity is given as over a value where a direction that carries a dipole is too flat to resolve. The permittivity between two fields is the change in electric displacement over the change in field, each applied to the relaxed cell. An axis's soft mode is the lowest transverse vibration that gives at least a tenth of the ions' permittivity along it, or else the one that gives most. Where several give about a tenth, a slight change in the forces can change which that is. A negative frequency is an imaginary one. A polar distortion is one that allows a polarisation which the ions on their ideal sites wouldn't, and may be only a dopant's off-centring. Shifts are from the nearest ideal sites, less the anions' mean shift. Their polarisation has no part from the electrons, and includes that of the atoms that move around a dopant or vacancy, which isn't ferroelectricity. Space groups hold within 0.012 Å, and coordinations are Hoppe's effective ones. A cell's framework is the bonds of the cations on Ti's sites, up to 1.3 times each one's mean length. The cell counts as its phase while it keeps most of the ideal framework's bonds, gains few others, and keeps roughly its shape, so it may be tilted, distorted, or rebuilt around a dopant.", "known_errors": ["Against measurements, where the first method is judged by marks that were set beforehand. In these checks alone, a cell with any polar distortion counts as having a 1/ε of 0, since none of the measured crystals is ferroelectric.", "1/ε of rutile, anatase, SnO₂ and GeO₂ at room temperature, in r²SCAN+rVV10, PBEsol and the LDA: 7 values are off by a mean 27%, 31% and 21%, or with signs −23%, −31% and −19% (mark 20%). That misses.", "1/ε of rutile, titanates and BaZrO₃ under 50 K, in r²SCAN+rVV10, PBEsol and the LDA: 6 values are off by a mean 32%, 49% and 31%, or with signs −27%, −49% and −2.7% (mark 20%). That misses.", "1/ε between undoped oxides or their axes, in r²SCAN+rVV10, PBEsol and the LDA: 20 changes are off by 23%, 24% and 26% of their mean size (mark 50%); the sign is right in 20, 20 and 20 of 20 (mark 80%). That passes. Scored again afterwards, with each polar cell's own permittivity: 20 changes are off by 24%, 26% and 26% of their mean size; the sign is right in 20, 19 and 20 of 20.", "1/ε with doping or alloying, in rutile, perovskites and MgO, where Al in rutile has only a sign, in r²SCAN+rVV10, PBEsol and the LDA: 7 changes are off by 132%, 122% and 136% of their mean size (mark 50%); the sign is right in 8, 5 and 7 of 10 (mark 80%). That misses. Scored again afterwards, with each polar cell's own permittivity: 7 changes are off by 62%, 72% and 63% of their mean size; the sign is right in 8, 6 and 7 of 10.", "SrTiO₃'s permittivity between ±1 MV/cm at room temperature, from a fit that is probably extrapolated, and which of two directions in rutile a field lowers more, in r²SCAN+rVV10, PBEsol and the LDA: 1 value is off by 39%, 54% and 17%, or with signs 39%, 54% and 17% (mark 30%); the sign is right in 1, 1 and 1 of 1 (mark 100%). That misses.", "Undoped oxides' soft modes at room temperature, in r²SCAN+rVV10, PBEsol and the LDA: 11 values are off by a mean 17%, 27% and 15%, or with signs −14%, −27% and −9% (mark 15%). That misses.", "Undoped oxides' lattice constants at room temperature, in r²SCAN+rVV10, PBEsol and the LDA: 12 values are off by a mean 0.2%, 0.3% and 1.2%, or with signs −0.2%, −0.3% and −1.2% (mark 0.5%). That passes.", "Undoped oxides' optical permittivity, which for the first method is PBEsol's on its structure, in r²SCAN+rVV10, PBEsol and the LDA: 7 values are off by a mean 15%, 16% and 15%, or with signs 15%, 16% and 15% (mark 10%). That misses.", "Undoped oxides' gaps, mostly optical ones, in HSE06, the dielectric-dependent hybrid, r²SCAN+rVV10, PBEsol and the LDA: 18 values are off by a mean 8%, 6%, 29%, 42% and 40%, or with signs −2.6%, 3.0%, −29%, −42% and −40% (mark 10%); 11 changes are off by 38%, 20%, 38%, 48% and 43% of their mean size (mark 50%); the sign is right in 10, 11, 10, 9 and 10 of 11 (mark 80%). That passes.", "A ferroelectric cell's permittivity is that of one frozen domain. So a dopant or strain that makes it more polar can lower it here, and yet raise it at room temperature, by bringing the Curie point nearer. No such permittivity has a check against measurements.", "A finer k-mesh moved a soft mode's force constant by up to 0.1 eV/Å² in rutile, anatase and SrTiO₃, which is about 3% of a permittivity of 100, and 30% of one of 1,000. Equivalent axes can differ by as much. Four cases were repeated whole on finer meshes, which moved their gaps by under 1%.", "In the first 63 repeats in Quantum ESPRESSO, with other potentials, PBEsol's 1/ε differed by a median 3%. Soft crystals differed more: KTaO₃'s permittivity was about 330 here and 2,500 there, and BaO's 109 and 75.", "A doped cell is one arrangement, and not an average over them. So the arrangement, and the cell's shape, can decide the sign of a change, and of a trend with the share.", "The learned potential slightly favours polar forms. Of the first 135 cells that were searched again from another seed, two ended lower, by 1 and 4 meV per formula unit. "], "static_permittivity_along_a_b_c": {"r²SCAN+rVV10": [26.4, 24.0, 16.3], "PBEsol": [27.9, 25.1, 16.9], "LDA": [23.9, 22.0, 15.7]}, "mean_static_permittivity": {"r²SCAN+rVV10": 22.3, "PBEsol": 23.3, "LDA": 20.5}, "optical_permittivity_along_a_b_c": {"PBEsol on the r²SCAN+rVV10 structure": [5.09, 5.06, 4.72], "PBEsol": [5.08, 5.04, 4.72], "LDA": [5.08, 5.05, 4.72]}, "along a (the most polarisable axis in PBEsol)": {"static_permittivity's_numerical_range": {"r²SCAN+rVV10": [26.2, 26.7], "PBEsol": [27.6, 28.2], "LDA": [23.7, 24.1]}, "permittivity_between_fields_of_±1_MV_per_cm": {"r²SCAN+rVV10": 26.4, "PBEsol": 27.8, "LDA": 23.8}, "polarisation_gained_in_each_field_uC_per_cm2": {"r²SCAN+rVV10": [2.25, 2.25], "PBEsol": [2.37, 2.37], "LDA": [2.02, 2.02]}, "energy_stored_in_each_field_J_per_cm3": {"r²SCAN+rVV10": [1.12, 1.12], "PBEsol": [1.18, 1.18], "LDA": [1.01, 1.01]}}, "soft_mode_along_a_b_c_per_cm": {"r²SCAN+rVV10": [147, 255, 319], "PBEsol": [141, 247, 312], "LDA": [149, 255, 329]}, "its_share_of_the_ions'_permittivity": {"r²SCAN+rVV10": [0.17, 0.51, 0.32], "PBEsol": [0.18, 0.52, 0.3], "LDA": [0.13, 0.45, 0.28]}, "the_cell's_lowest_and_highest_optical_vibration_per_cm": {"PBEsol": [39, 803]}, "gap_eV": {"r²SCAN+rVV10": 3.27, "PBEsol": 2.84, "LDA": 2.88, "HSE06": 4.45, "dielectric-dependent hybrid": 4.74}, "dielectric-dependent_hybrid's_share_of_exact_exchange": 0.202, "space_group": {"r²SCAN+rVV10": "P-1", "PBEsol": "P-1", "LDA": "P-1"}, "a_b_c_A": {"r²SCAN+rVV10": [3.945, 3.942, 10.425], "PBEsol": [3.937, 3.935, 10.423], "LDA": [3.909, 3.897, 10.364]}, "angles_deg": {"r²SCAN+rVV10": [89.6, 89.0, 90.0], "PBEsol": [89.7, 89.2, 90.0], "LDA": [89.6, 88.5, 90.0]}, "volume_per_formula_unit_A3": {"r²SCAN+rVV10": 40.53, "PBEsol": 40.36, "LDA": 39.46}, "mean_polar_shift_of_Ti_along_a_b_c_A": {"r²SCAN+rVV10": [0.0, 0.0, 0.0], "PBEsol": [0.0, 0.0, 0.0], "LDA": [0.0, 0.0, 0.0]}, "what_explains_them_in_r²SCAN+rVV10": {"by_element": {"Ti": {"mean_bond_A": 1.974, "shortest_bond_A": 1.936, "coordination": 5.9, "largest_shift_A": 0.06, "mean_PBEsol_born_charge_along_a_b_c_e": [6.04, 5.89, 5.04]}, "Zr": {"mean_bond_A": 2.083, "shortest_bond_A": 2.034, "coordination": 5.9, "largest_shift_A": 0.1, "mean_PBEsol_born_charge_along_a_b_c_e": [5.65, 5.65, 5.24]}, "O": {"largest_shift_A": 0.21, "mean_PBEsol_born_charge_along_a_b_c_e": [-2.87, -2.86, -2.59]}}, "framework's_bonds": {"ideal": 48, "lost": 0, "new": 0}, "valence_edge": {"over_the_mean_potential_at_the_oxygen_cores_eV": 121.93, "elements'_shares": {"O": 0.98}}, "conduction_edge": {"over_the_mean_potential_at_the_oxygen_cores_eV": 125.2, "elements'_shares": {"Ti": 0.79, "Zr": 0.18}}}, "changes": {"from": "anatase TiO₂, stress-free", "1000 over the mean static permittivity": {"r²SCAN+rVV10": 23.9, "PBEsol": 23.6, "LDA": 26.3, "methods_agree_on_the_sign": "yes"}, "the permittivity between fields of ±1 MV/cm along the most polarisable axis": {"r²SCAN+rVV10": -30.9, "PBEsol": -34.8, "LDA": -29.3, "methods_agree_on_the_sign": "yes"}, "the gap, in eV": {"r²SCAN+rVV10": 0.72, "PBEsol": 0.7, "LDA": 0.77, "HSE06": 0.76, "dielectric-dependent hybrid": 1.24, "methods_agree_on_the_sign": "yes"}}, "wholly_in_r²SCAN+rVV10": {"method": "The same structure and force constants, with r²SCAN+rVV10's own optical permittivity and Born charges, from finite fields on a k-mesh of their own. In tests in PBEsol, such meshes made the optical permittivity 2 to 3% too low.", "static_permittivity_along_a_b_c": [25.3, 23.1, 15.9], "optical_permittivity_along_a_b_c": [4.64, 4.61, 4.36]}, "r²SCAN+rVV10_structure": {"cell_A": [[3.945, 3.942, 0.049], [3.945, -3.942, 0.023], [-0.086, -0.03, -10.425]], "fractional_positions": {"Ti": "0.0006 0.5048 0.4946; 0.7494 0.7452 0.2554", "Zr": "0.5070 0.9984 0.4939; 0.2430 0.2516 0.2561; 0.9901 0.9881 0.0056; 0.2547 0.7570 0.7444; 0.7599 0.2619 0.7444; 0.4953 0.4930 0.0056", "O": "0.9888 0.5071 0.2999; 0.0026 0.5126 0.6887; 0.0171 0.0184 0.7984; 0.5062 0.9900 0.2929; 0.2414 0.2429 0.0544; 0.2438 0.2600 0.4571; 0.5086 0.0071 0.6956; 0.9867 0.9886 0.2133; 0.2464 0.7440 0.5367; 0.2320 0.7307 0.9512; 0.5180 0.5193 0.7988; 0.7633 0.2614 0.5367; 0.7474 0.7374 0.0613; 0.7612 0.7429 0.4501; 0.7329 0.2316 0.9516; 0.5036 0.5060 0.2133"}}, "run_times": ["a search with the learned potential PET-MAD (24 atoms): 84 s on 16 vCPUs (AMD EPYC).", "PBEsol relaxation in VASP, 2 runs (24 atoms): 260 to 353 s each on 16 vCPUs (AMD EPYC).", "PBEsol forces on displaced atoms in VASP, 3 runs (24 atoms): 2,527 to 3,006 s each on 16 vCPUs (AMD EPYC, Intel Xeon).", "r²SCAN+rVV10 relaxation in VASP, 2 runs (24 atoms): 523 to 1,390 s each on 16 vCPUs (AMD EPYC).", "PBEsol permittivity and Born charges by perturbation theory in VASP, 2 runs (24 atoms): 619 to 679 s each on 16 vCPUs (AMD EPYC, Intel Xeon).", "r²SCAN+rVV10 forces on displaced atoms in VASP, 3 runs (24 atoms): 671 to 962 s each on 16 vCPUs (AMD EPYC).", "r²SCAN+rVV10 relaxation under constant forces in VASP (24 atoms): 841 s on 16 vCPUs (AMD EPYC).", "r²SCAN+rVV10 levels on a fine mesh in VASP (24 atoms): 663 s on 16 vCPUs (AMD EPYC).", "PBEsol relaxation under constant forces in VASP (24 atoms): 221 s on 16 vCPUs (AMD EPYC).", "PBEsol levels on a fine mesh in VASP, 2 runs (24 atoms): 277 to 539 s each on 16 vCPUs (AMD EPYC, Intel Xeon).", "LDA relaxation in VASP (24 atoms): 383 s on 16 vCPUs (AMD EPYC).", "LDA forces on displaced atoms in VASP (24 atoms): 992 s on 16 vCPUs (AMD EPYC).", "LDA permittivity and Born charges by perturbation theory in VASP (24 atoms): 476 s on 16 vCPUs (AMD EPYC).", "LDA relaxation under constant forces in VASP (24 atoms): 146 s on 16 vCPUs (Intel Xeon).", "LDA levels on a fine mesh in VASP (24 atoms): 327 s on 16 vCPUs (AMD EPYC).", "HSE06 single point in VASP (24 atoms): 1,039 s on 32 vCPUs (AMD EPYC).", "dielectric-dependent hybrid single point in VASP (24 atoms): 765 s on 32 vCPUs (AMD EPYC).", "r²SCAN+rVV10 permittivity and Born charges in finite fields in VASP (24 atoms): 1,521 s on 32 vCPUs (Intel Xeon)."]}